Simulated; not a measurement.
{"formula": "CuHg2BS4", "space_group": "I-4", "property": "elastic stiffness", "method": {"name": "r²SCAN, from the stresses under strains of about 1% with the atoms relaxed, at 0 K", "program": "our DFT code", "known_error": "In our tests of r²SCAN on semiconductors and insulators without moments, the bulk modulus was typically 6% from the measured one (167 crystals), and the shear modulus 4%, mostly too high (57)."}, "notes": ["The constants are the independent ones, in Voigt's notation, with x along a and y in the plane of a and b.", "The first three moduli are a polycrystal's, as Hill's means of Reuss's and Voigt's bounds, and they give the sound speeds and the Debye temperature. The hydrostatic bulk modulus is a single crystal's, in the limit of zero pressure. The minimum conductivity is Cahill's estimate of what vibrations alone would carry in the same solid fully disordered, at high temperature, and isn't the crystal's.", "An elastically stable crystal can still have unstable vibrations.", "The values leave out spin–orbit coupling.", "The remaining notes are on the crystal's structure and ground state.", "The ground state's two gaps alone don't show whether spin–orbit coupling has inverted the bands.", "r²SCAN puts Cu's and Ag's filled d levels too high, so such a compound's gap is typically 0.6 to 1.1 eV too narrow, and can close."], "structure": {"cell": {"a": 5.493, "c": 10.195}, "sites": [["Cu", "2a", 0, 0, 0], ["Hg", "2b", 0, 0, 0.5], ["Hg", "2c", 0, 0.5, 0.25], ["B", "2d", 0, 0.5, 0.75], ["S", "8g", 0.1786, 0.2794, 0.8638]], "relaxed_in": "r²SCAN", "starting_structure": "a calculated one from the Alexandria database"}, "values": {"bulk_modulus_GPa": 80.9, "shear_modulus_GPa": 29.7, "young_modulus_GPa": 79.4, "poisson_ratio": 0.34, "elastically_stable": true, "elastic_constants_GPa": {"C11": 113, "C12": 69.5, "C13": 67.4, "C33": 96.1, "C44": 39.4, "C66": 39.6, "C16": -1.0}, "density_g_per_cm3": 6.52, "hydrostatic_bulk_modulus_GPa": 80.5, "bulk_modulus_bounds_GPa": [80.5, 81.2], "shear_modulus_bounds_GPa": [27.9, 31.6], "universal_anisotropy_index": 0.67, "bulk_over_shear_modulus": 2.72, "young_moduli_along_x_y_z_GPa": [58.4, 58.4, 46.4], "linear_compressibilities_along_x_y_z_per_TPa": [3.39, 3.39, 5.65], "longitudinal_sound_speed_km_per_s": 4.3, "transverse_sound_speed_km_per_s": 2.13, "mean_sound_speed_km_per_s": 2.4, "debye_temperature_K": 266, "minimum_lattice_thermal_conductivity_W_per_m_K": 0.66}, "ground_state": {"method": "r²SCAN", "program": "our DFT code", "energy_above_hull_meV_per_atom": 34, "magnetic_order": "none"}, "repeats": [{"of": "small strains", "report": ["VASP relaxed and strained the crystal again, in r²SCAN.", "Elastic constants in GPa (atoms relaxed under strains of about 1%, x along a and y in the plane of a and b): C₁₁ = 113, C₁₂ = 70.1, C₁₃ = 67.4, C₃₃ = 95.8, C₄₄ = 39.5, C₆₆ = 39.8, C₁₆ = −0.9.", "A polycrystal, by Hill's mean: bulk modulus 81.0 GPa, shear modulus 29.8 GPa, Young's modulus 79.5 GPa, Poisson's ratio 0.34."], "run_times": {"this_calculation": ["The learned potential PET-OMat, finite-difference Hessian to precondition DFT's relaxation, 5 runs (8 atoms): 8 to 9 s each on 4 vCPUs (Intel Xeon), summing to 41 s."]}}], "run_times": {"this_property": ["Our DFT code, r²SCAN relaxation in a fixed cell for the elastic constants, 4 runs (8 atoms, 13×13×13 k-mesh): from 2.5 min (5 steps) to 8.1 min (7 steps) on 16 vCPUs (AMD EPYC), summing to 19 min."]}}